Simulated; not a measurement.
{"formula": "Zr3Rh3Zn2", "space_group": "P6_3/mcm", "property": "relaxed structure and formation energy", "method": {"name": "r²SCAN", "program": "dft", "known_error": "On alloys and other crystals with few anions or none in our tests, it missed measured formation enthalpies by 0.05 eV per atom and volumes by 1.5% on average. Its competing phases and elements may have used any of our builds. Put on one zero, their energies agreed within 0.13 meV per atom in nine of ten, but about one magnetic run in fifty ended in another state."}, "notes": ["A learned potential took the relaxation's first steps, and DFT finished it. No distortion of lower symmetry was looked for, except any that an order of spins or orbitals brings, so the crystal may be unstable against one.", "The hull is built from a list of measured and predicted phases of these elements, in the same method. Most of those were relaxed by a learned potential and then loosely by DFT, which in a few left the potential's cell as it was.", "In our tests the cohesive energies of 22 transition metals missed by 0.4 eV per atom on average, and a compound carries its elements' errors in proportion.", "The states at the Fermi level are averaged over about 0.1 eV.", "The formation energy is relative to ω-Zr (lower in r²SCAN than its usual form), fcc Rh and hcp Zn.", "Our list of phases has no other structure of this formula, so none was compared."], "structure": {"cell": {"a": 7.755, "c": 5.254}, "sites": [["Zr", "6g", 0.2569, 0, 0.25], ["Rh", "6g", 0.6058, 0, 0.25], ["Zn", "4d", "1/3", "2/3", 0]], "relaxed_in": "r²SCAN", "before_relaxation": {"source": "a calculated one from the Alexandria database", "space_group": "P6_3/mcm", "cell": {"a": 7.826, "c": 5.273}, "sites": [["Zr", "6g", 0.2538, 0, 0.25], ["Rh", "6g", 0.6054, 0, 0.25], ["Zn", "4d", "1/3", "2/3", 0]]}}, "values": {"formation_energy_eV_per_atom": -0.671, "energy_above_hull_meV_per_atom": 99, "cohesive_energy_eV_per_atom": 5.21, "band_gap_eV": 0.0, "states_at_fermi_level_per_eV_per_atom": 0.69, "unenhanced_sommerfeld_coefficient_mJ_per_K2_per_mol_of_atoms": 1.62, "density_g_per_cm3": 8.66, "volume_Å3_per_atom": 17.1, "magnetic_order": "none", "dimensions_of_bonding": 3, "is_polar": false, "nearest_neighbours_Å": {"Zn–Zn": 2.63, "Zr–Rh": 2.69}, "neighbours": {"Zr": "5 Rh (2 at 2.69, 1 at 2.71 and 2 at 2.83 Å), 4 Zn at 3.21 Å and 6 Zr (4 at 3.30 and 2 at 3.45 Å)", "Rh": "5 Zr (2 at 2.69, 1 at 2.71 and 2 at 2.83 Å), 4 Zn at 2.72 Å and 2 Rh at 3.10 Å", "Zn": "2 Zn at 2.63 Å, 6 Rh at 2.72 Å and 6 Zr at 3.21 Å"}, "lowest_mixture_of_other_formulas": [{"formula": "ZrRhZn", "space_group": "Cmcm", "share_of_atoms": 0.75, "formation_energy_eV_per_atom": -0.735, "structure_is_from": "Alexandria"}, {"formula": "ZrRh", "space_group": "Pnma", "share_of_atoms": 0.25, "formation_energy_eV_per_atom": -0.871, "structure_is_from": "the Materials Project"}], "energy_above_that_mixture_meV_per_atom": 99}, "notes_on_the_results": {"notes": ["No lower state came from starting with parallel or opposed spins."]}, "run_times": {"relaxation_and_ground_state": ["The learned potential PET-MAD, first guess at the structure, which DFT may not use (16 atoms): 10 s on 4 vCPUs (AMD EPYC).", "r²SCAN single point, 9 runs (16 atoms): from 16 s (175 k-points, light settings) to 60 s (175 k-points, spin-polarised, light settings) on 4 vCPUs (Intel Xeon), summing to 4.9 min.", "r²SCAN single point, 4 runs (spin-polarised, light settings): from 18 s (16 atoms, 175 k-points) to 73 s (32 atoms, 100 k-points) on 16 vCPUs (Intel Xeon), summing to 2.9 min.", "r²SCAN relaxation (16 atoms, 175 k-points, 6 steps): 17 s on 16 vCPUs (Intel Xeon).", "r²SCAN single point with band energies (16 atoms, 200 k-points, bands at 104 k-points): 8 s on 16 vCPUs (AMD EPYC).", "Together these used 73 vCPU-minutes."]}}